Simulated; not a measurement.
{"formula": "K7CaLu2B15O30", "space_group": "R32", "property": "band gap", "method": {"name": "HSE06, without phonons or spin–orbit coupling, but for the values that name the coupling", "program": "dft"}, "notes": ["The change that spin–orbit coupling makes to the gap is from HSE06 made self-consistent with it.", "Coordinates of k are in the reciprocal axes of the conventional cell."], "structure": {"cell": {"a": 13.16, "c": 14.889}, "sites": [["K", "3a", 0, 0, 0], ["K", "9d", 0.4896, 0, 0], ["K", "9e", 0.4627, 0, 0.5], ["Ca", "3b", 0, 0, 0.5], ["Lu", "6c", 0, 0, 0.2796], ["B", "9d", 0.7493, 0, 0], ["B", "18f", 0.0806, 0.5541, 0.2754], ["B", "18f", 0.0958, 0.8699, 0.1384], ["O", "18f", 0.0026, 0.8164, 0.08], ["O", "18f", 0.0074, 0.484, 0.2055], ["O", "18f", 0.0343, 0.5964, 0.3386], ["O", "18f", 0.0522, 0.142, 0.6139], ["O", "18f", 0.0582, 0.1602, 0.2041]], "relaxed_in": "r²SCAN", "starting_structure": "a measured one from the Crystallography Open Database"}, "values": {"band_gap_eV": 6.2, "gap_type": "indirect", "valence_top_at": "zone-boundary point k = (0.5, 0.5, 0)", "conduction_bottom_at": "Γ", "least_direct_gap_eV": 6.23, "least_direct_gap_at": "Γ", "band_gap_with_spin_orbit_eV": 6.18, "valence_top_with_spin_orbit_at": "zone-boundary point k = (0.5, 0, 0.5)", "least_direct_gap_with_spin_orbit_eV": 6.21}, "ground_state": {"method": "r²SCAN", "program": "dft", "energy_above_hull_meV_per_atom": 0, "band_gap_eV": 4.94, "magnetic_order": "none"}, "notes_on_the_results": {"on_the_method": {"known_error": "In our tests on 19 crystals other than halides to which it gave over 6 eV, HSE06 missed the measured gap, mostly an edge of absorption, by 0.65 eV on average, and was usually too narrow."}}, "run_times": {"this_property": ["HSE06 single point with band energies (55 atoms, 2×2×2 k-mesh, bands at 1 k-point): 40 s on 16 vCPUs (AMD EPYC).", "r²SCAN+SOC single point with band energies (55 atoms, 3×3×3 k-mesh, with a search for the band edges over many further k-points): 56 s on 16 vCPUs (AMD EPYC).", "HSE06+SOC single point with band energies (55 atoms, 2×2×2 k-mesh, bands at 1 k-point): 3.0 min on 32 vCPUs (AMD EPYC).", "Together these used 2.0 vCPU-hours."]}}